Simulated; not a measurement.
{"formula": "YFeSi2", "space_group": "P2_1/m", "property": "electric field gradients and quadrupole couplings", "method": {"name": "r²SCAN", "program": "dft", "known_error": "In our tests on 74 crystals, none a known magnet or with a U, 83 quadrupole couplings lay typically 10% from the measured ones, but small ones can be far off, and in four salts with nearly degenerate d orbitals Fe's Mössbauer splittings were mostly 1.6 to 3 times too large."}, "notes": ["The gradients are for atoms at rest. Vzz is the tensor's principal value of largest size. A site's number counts its element's sites in the structure's order.", "The gradients are those of the magnetic state, whose order, uneven filling of the orbitals or slight distortion can give a site a gradient or an asymmetry that the structure's symmetry forbids. Where it makes a site's atoms differ, the largest is given.", "The remaining notes are on the crystal's structure and ground state.", "r²SCAN can give a metal moments that are too large, or that the real one lacks, and can choose the wrong order."], "caution": "Some of these results are doubtful; see the notes after them.", "values": {"sites": {"Y": {"Vzz_1e21_V_per_m2": 2.55, "asymmetry": 0.4}, "Fe": {"Vzz_1e21_V_per_m2": 3.71, "asymmetry": 0.86, "Vzz_axis": "at 30° to its shortest bond (to Si)"}, "Si1": {"Vzz_1e21_V_per_m2": -2.57, "asymmetry": 0.81}, "Si2": {"Vzz_1e21_V_per_m2": -2.05, "asymmetry": 0.68}}}, "structure": {"cell": {"a": 4.258, "b": 3.951, "c": 7.924, "beta": 103.4}, "sites": [["Y", "2e", 0.1045, 0.25, 0.207], ["Fe", "2e", 0.3849, 0.25, 0.6095], ["Si", "2e", 0.4562, 0.25, 0.9017], ["Si", "2e", 0.8291, 0.25, 0.506]], "relaxed_in": "r²SCAN", "starting_structure": "a guess, made by putting other elements into a known structure and scaling its cell"}, "ground_state": {"method": "r²SCAN", "program": "dft", "energy_above_hull_meV_per_atom": 0, "magnetic_order": "antiferromagnetic"}, "notes_on_the_results": {"notes": ["By Löwdin's projections, Fe's d orbitals hold 7.14 electrons, and dxy + dx²−y² − (dxz + dyz)/2 − dz² is +0.14, with z along the axis of Vzz. These counts move charge from anions to cations, so they compare only between sites with like neighbours, and to about 0.03 electron. A positive imbalance makes Vzz more positive, but uneven p orbitals, which aren't counted, often outweigh it.", "At Y, Si1 and Si2, a coarser mesh of k-points may change the gradient by up to a quarter, or by 0.04 × 10²¹ V/m² where it is small.", "Where the asymmetry is near 1, Vzz's sign and axis say little.", "The remaining notes are on the crystal's structure and ground state.", "The crystal's relaxation began in space group Cmcm with 8 atoms in the primitive cell, and didn't keep that symmetry.", "Learned potentials relaxed some other structures of this formula and put them higher, and DFT didn't calculate them, so one may still be lower.", "Against the structure on which the magnetic orders were first compared, the lowest one's relaxation strains the crystal by up to 1.9% and shifts atoms by up to 0.34 Å."]}, "run_times": {"this_property": ["r²SCAN single point with electric field gradients, 2 runs (16 atoms, spin-polarised): 32 s (350 k-points) and 94 s (720 k-points) on 16 vCPUs.", "r²SCAN single point (16 atoms, 350 k-points, spin-polarised): 44 s on 16 vCPUs (AMD EPYC).", "Together these used 45 vCPU-minutes."]}}